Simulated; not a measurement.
{"formula": "Ni(NO3)2·6H2O", "space_group": "P-1", "property": "magnetic ground state among collinear orders", "method": {"name": "r²SCAN+U+rVV10 (U = 2.4 eV on Ni)", "program": "dft", "known_error": "On oxides and halides with a U in our tests, it told rightly whether a magnet has a net moment or is an antiferromagnet in 158 of 184, missed measured ordered moments by 0.3 μB on average, and gave an order to 10 of 11 that really have none. Its competing phases and elements may have used any of our builds. Put on one zero, their energies agreed within 0.13 meV per atom in nine of ten, but about one magnetic run in fifty ended in another state."}, "notes": ["The moments are spins alone, and a site's is that within a sphere whose radius is about 0.4 of its atom's shortest bond.", "In our tests on oxides of divalent Mn or Ni, the gap in r²SCAN with a U was mostly too narrow, by up to 1.8 eV."], "caution": "Some of these results are doubtful; see the notes after them.", "structure": {"cell": {"a": 5.652, "b": 7.597, "c": 11.163, "alpha": 107.13, "beta": 97.64, "gamma": 100.55}, "sites": [["N", "2i", 0.0637, 0.2617, 0.3882], ["N", "2i", 0.2861, 0.0543, 0.1277], ["H", "2i", 0.0858, 0.7191, 0.3957], ["H", "2i", 0.1041, 0.8773, 0.3327], ["H", "2i", 0.1125, 0.1518, 0.887], ["H", "2i", 0.1876, 0.5995, 0.1921], ["H", "2i", 0.2433, 0.4007, 0.1328], ["H", "2i", 0.2731, 0.566, 0.9857], ["H", "2i", 0.2987, 0.6009, 0.6342], ["H", "2i", 0.3405, 0.691, 0.8997], ["H", "2i", 0.3247, 0.013, 0.6211], ["H", "2i", 0.3585, 0.0825, 0.8707], ["H", "2i", 0.3602, 0.1523, 0.5445], ["H", "2i", 0.5537, 0.5472, 0.6377], ["Ni", "2i", 0.3379, 0.3546, 0.7667], ["O", "2i", 0.036, 0.743, 0.3164], ["O", "2i", 0.1501, 0.7782, 0.5891], ["O", "2i", 0.1332, 0.4129, 0.3685], ["O", "2i", 0.1453, 0.1611, 0.1223], ["O", "2i", 0.2044, 0.888, 0.1234], ["O", "2i", 0.2014, 0.1496, 0.3868], ["O", "2i", 0.2477, 0.5675, 0.8975], ["O", "2i", 0.2842, 0.192, 0.8797], ["O", "2i", 0.2982, 0.5364, 0.1441], ["O", "2i", 0.3809, 0.5003, 0.6395], ["O", "2i", 0.4194, 0.1376, 0.6263], ["O", "2i", 0.485, 0.8881, 0.8616]], "relaxed_in": "r²SCAN+U+rVV10 (U = 2.4 eV on Ni)", "starting_structure": "a measured one from the Crystallography Open Database"}, "values": {"magnetic_order": "antiferromagnetic", "kind_of_order_is_decided_in_this_method": false, "net_moment_μB_per_formula_unit": 0.0, "site_moments_μB": {"Ni": [1.73, -1.73]}, "list_of_orders": [{"order": "spins opposed in all of the Ni–Ni pairs at 4.96 Å, all at 5.65 Å and none at 7.27 Å", "energy_meV_per_magnetic_atom": -0.1}, {"order": "spins opposed in all of the Ni–Ni pairs at 4.96 Å, all at 5.65 Å and all at 7.27 Å", "energy_meV_per_magnetic_atom": -0.1}, {"order": "spins opposed in none of the Ni–Ni pairs at 4.96 Å, all at 5.65 Å and all at 7.27 Å", "energy_meV_per_magnetic_atom": -0.1}, {"order": "spins opposed in none of the Ni–Ni pairs at 4.96 Å, all at 5.65 Å and none at 7.27 Å", "energy_meV_per_magnetic_atom": -0.1}, {"order": "the ground state's order (spins opposed in all of the Ni–Ni pairs at 4.96 Å, none at 5.65 Å and all at 7.27 Å)", "energy_meV_per_magnetic_atom": -0.1}, {"order": "parallel spins", "energy_meV_per_magnetic_atom": 0}]}, "ground_state": {"method": "r²SCAN+U+rVV10", "program": "dft", "energy_above_hull_meV_per_atom": 0}, "notes_on_the_results": {"notes": ["By their coarse meshes of k-points, the list's energies can be several meV off.", "The lowest orders that were compared lie within 1 meV per magnetic atom of each other, so in this method the crystal would order only below about 10 K, if at all, unless other pairs of spins couple more strongly.", "Its volume ends 8% smaller than in the measured structure from which it began. The calculation leaves out thermal and zero-point expansion.", "The magnetic order is undecided, since the lowest states are too close to rank with confidence. One of them has a net moment of 2.0 μB per formula unit, and the values are for another. Spins are opposed in all of the Ni–Ni pairs at 4.96 Å and in none at 5.65 Å. The spins form alternating (001) layers, 4.9 to 5.6 Å apart.", "This is the lowest state found from 17 collinear starts. The list's distances and energies, per Ni, are from rougher runs with fewer k-points, on the structure relaxed from parallel spins. With the full k-points, and relaxed only where that promised a gain, this state lies 0.1 meV per Ni below parallel spins. Relaxing this order promised next to no gain, so its structure is the one to which the parallel start relaxed. The list leaves out further states, from −0.1 up."]}}